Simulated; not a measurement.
{"formula": "Li6Ni5O10", "space_group": "P-1", "property": "orbital make-up of the electronic states", "method": {"name": "r²SCAN+U (U = 2.4 eV on Ni), with Löwdin's projections of the states", "program": "our DFT code", "known_error": "In our tests on eleven compounds of Cr to Ni, VASP's U, which acts on other orbitals than our DFT code's, gave the d states 1 to 9 points more of the valence edge, in one made the lowest empty state another band's, and moved the d states' centre up by up to 0.4 eV and the anion's p down by up to 0.6 in the five where those were compared, while another choice of orbitals often changes a share by 10 to 60% of itself."}, "notes": ["Our DFT code projects the states on free atoms' orbitals, made orthogonal by Löwdin's method, and our own script averages over energy, so counts and shares are approximate.", "A shell's centre is the mean energy of the middle 80% of its filled states, over all its element's atoms, and its marks are the means around their 10% and 90% points. Its count includes its share of the bonds, so a formally empty shell has one too.", "What a shell has below the lowest energy that is counted, as in the 2s bands of N, O and F, is left out, so its count can be short.", "Energies are from the Fermi level, and states are counted down to −12 eV. A shell may have gaps between its marks, so its centre is a mean and needn't be a level. Weight in a distant band can pull a mark far out, and the centre too.", "The U lowers the filled states of the shell that it acts on and raises the empty ones, so these figures depend on its size.", "Densities of states are of both spins, and are converged to about 5%, except beside narrow peaks and in dips. Those at the Fermi level are averaged over about 0.1 eV, so beside a steep edge they take in its tail.", "The rest of the states lies in shells that aren't named, such as most elements' outer s, or in no orbital, as between the atoms. Most metals' empty p shells aren't projected on, so their neighbours' counts and shares take in part of that weight.", "The remaining notes are on the crystal's structure and ground state.", "r²SCAN+U can choose the wrong magnetic order, or give one to a crystal that really has none."], "caution": "The crystal's structure or ground state is in some doubt; see the notes after the results.", "values": {"filled_shells": {"Ni 3d": {"electrons_per_atom": 8.1, "centre_eV": -3.45, "lower_mark_eV": -5.7, "upper_mark_eV": -1.3}, "O 2p": {"electrons_per_atom": 5.2, "centre_eV": -3.27, "lower_mark_eV": -5.7, "upper_mark_eV": -1.0}}, "states_at_the_fermi_level_per_eV_per_atom": 0.19, "mean_states_per_eV_per_atom_in_ranges_from_the_fermi_level": {"−1.5 to 0 eV": 0.45, "−0.3 to 0 eV": 0.21, "0 to 0.3 eV": 0.16, "0 to 1.5 eV": 0.13}, "shares_at_the_fermi_level_percent": {"O 2p": 68, "Ni 3d": 29, "the rest": 3}, "states_at_the_fermi_level_per_eV_per_atom_of_its_element": {"Ni 3d": 0.23, "O 2p": 0.27}}, "structure": {"cell": {"a": 5.227, "b": 5.552, "c": 7.621, "alpha": 70.87, "beta": 70.13, "gamma": 66.62}, "sites": [["Li", "2i", 0.2221, 0.4244, 0.9061], ["Li", "2i", 0.2287, 0.5682, 0.2383], ["Li", "2i", 0.3328, 0.3996, 0.544], ["Ni", "1a", 0, 0, 0], ["Ni", "2i", 0.1952, 0.9893, 0.6034], ["Ni", "2i", 0.401, 0.0046, 0.1976], ["O", "2i", 0.0094, 0.7874, 0.8478], ["O", "2i", 0.161, 0.2197, 0.7749], ["O", "2i", 0.2471, 0.7722, 0.4198], ["O", "2i", 0.383, 0.2052, 0.3635], ["O", "2i", 0.426, 0.7929, 0.0355]], "relaxed_in": "r²SCAN+U (U = 2.4 eV on Ni)", "starting_structure": "a calculated one from the Materials Project"}, "ground_state": {"method": "r²SCAN+U", "program": "our DFT code", "energy_above_hull_meV_per_atom": 70, "magnetic_order": "ferromagnetic", "kind_of_order_is_decided_in_this_method": false}, "notes_on_the_results": {"notes": ["Within 1.5 eV of the Fermi level the density of states, per eV and atom and averaged over about 0.1 eV, is highest (1.11) at the lower end of that range. Within 1.5 eV of the Fermi level it is lowest (0.001) at the upper end of that range.", "The remaining notes are on the crystal's structure and ground state.", "The magnetic order is undecided, since the lowest states are too close to rank with confidence.", "The electrons with a U may settle in several states, and this is the lowest that a search found in this cell.", "The ground state's Fermi level lies about 0.2 eV below a gap of about 0.3 eV, with 1 hole between them for every 21 atoms.", "The crystal comes out as a metal with its U, which suits insulators: a U favours moments, and an order of charges or orbitals that would open a gap can be missed."]}, "run_times": {"this_property": ["Our DFT code, r²SCAN+U single point with density of states (21 atoms, 280 k-points, 1,820-point k-mesh for the density of states, spin-polarised): 2.1 min on 16 vCPUs (AMD EPYC)."]}}